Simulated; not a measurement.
{"formula": "C6H26As2Mn3N8S6", "space_group": "P-1", "property": "infrared spectrum", "method": {"name": "r²SCAN+rVV10, from the harmonic vibrations at Γ and the Born charges, with those charges from Berry phases, and with the electronic permittivity in HSE06", "program": "dft", "known_error": "In our tests of r²SCAN on 200 measured infrared and Raman lines of 41 crystals, half of the frequencies were within 1.6% and nine in ten within 7%, soft ones worst, but no intensity was compared with a measurement; none of those tests was on a magnet."}, "notes": ["In our tests HSE06's electronic permittivity was 5% below the measured one in MnO, and 7 to 25% below PBEsol+U's in four oxides.", "By symmetry, the optical modes are 72Ag, seen in Raman spectra alone; and 78Au, seen in infrared spectra alone.", "Only a few kinds of bond are examined in naming a mode's motion, so it may also stretch others.", "The lines are at their harmonic, transverse frequencies. Stability away from Γ wasn't calculated. Intensities are areas, averaged over directions and for a mole of the formula as it's written. A relative one has the largest as 100, and is null where symmetry forbids the line. Only the main shares of the kinetic energy are given.", "Harmonic stretches of bonds to H lie several per cent above the real ones.", "The remaining notes are on the crystal's structure and ground state.", "Without a U, the gap in r²SCAN+rVV10 of a compound with moments on an open d shell can be several times too narrow.", "r²SCAN+rVV10 can choose the wrong magnetic order, or give one to a crystal that really has none."], "caution": "The crystal's structure or ground state is in some doubt; see the notes after the results.", "structure": {"cell": {"a": 7.681, "b": 7.938, "c": 9.897, "alpha": 74.47, "beta": 70.98, "gamma": 74.62}, "sites": [["Mn", "1a", 0, 0, 0], ["Mn", "1c", 0, 0.5, 0], ["Mn", "1f", 0.5, 0, 0.5], ["C", "2i", 0.0941, 0.97, 0.5179], ["C", "2i", 0.1613, 0.2741, 0.4409], ["C", "2i", 0.3242, 0.3715, 0.3749], ["As", "2i", 0.3777, 0.2, 0.8599], ["N", "2i", 0.1436, 0.7492, 0.1206], ["N", "2i", 0.2236, 0.6155, 0.0326], ["N", "2i", 0.2304, 0.0846, 0.4318], ["N", "2i", 0.4686, 0.2941, 0.4538], ["H", "2i", 0.0418, 0.6997, 0.2073], ["H", "2i", 0.0739, 0.9645, 0.6337], ["H", "2i", 0.0519, 0.3384, 0.3846], ["H", "2i", 0.1028, 0.2817, 0.5564], ["H", "2i", 0.1588, 0.8353, 0.4978], ["H", "2i", 0.2429, 0.7774, 0.1547], ["H", "2i", 0.2631, 0.0777, 0.3242], ["H", "2i", 0.2936, 0.678, 0.9326], ["H", "2i", 0.2723, 0.5142, 0.3756], ["H", "2i", 0.3172, 0.5155, 0.0752], ["H", "2i", 0.3891, 0.3551, 0.2617], ["H", "2i", 0.4144, 0.6533, 0.6057], ["H", "2i", 0.4195, 0.3398, 0.5496], ["S", "2i", 0.1723, 0.1783, 0.0844], ["S", "2i", 0.2171, 0.4554, 0.7532], ["S", "2i", 0.3072, 0.9897, 0.7831]], "relaxed_in": "r²SCAN+rVV10", "starting_structure": "a measured one from the Crystallography Open Database"}, "values": {"infrared_active_lines": 78, "strongest_line_cm-1": 3340, "its_intensity_km_per_mol": 3146, "total_intensity_km_per_mol": 14213, "highest_polar_longitudinal_frequency_cm-1": 3458, "lines": [{"frequency_cm-1": 51, "symmetry": "Ag", "relative_intensity": null, "raman_active": true, "kinetic_energy": "As 50%, S 38%"}, {"frequency_cm-1": 53, "symmetry": "Au", "relative_intensity": 0, "raman_active": false, "kinetic_energy": "C 35%, Mn 19%, N 18%"}, {"frequency_cm-1": 63, "symmetry": "Au", "relative_intensity": 0, "raman_active": false, "kinetic_energy": "Mn 34%, N 19%, S 16%"}, {"frequency_cm-1": 70, "symmetry": "Au", "relative_intensity": 4, "raman_active": false, "kinetic_energy": "Mn 73%"}, {"frequency_cm-1": 73, "symmetry": "Au", "relative_intensity": 0, "raman_active": false, "kinetic_energy": "Mn 63%"}, {"frequency_cm-1": 77, "symmetry": "Au", "relative_intensity": 0, "raman_active": false, "kinetic_energy": "Mn 43%, S 18%, N 16%"}, {"frequency_cm-1": 81, "symmetry": "Au", "relative_intensity": 0, "raman_active": false, "kinetic_energy": "As 26%, S 20%, Mn 19%"}, {"frequency_cm-1": 83, "symmetry": "Ag", "relative_intensity": null, "raman_active": true, "kinetic_energy": "C 54%, H 24%", "motion": "turns C₆H₁₈N₄ groups"}, {"frequency_cm-1": 87, "symmetry": "Ag", "relative_intensity": null, "raman_active": true, "kinetic_energy": "As 59%, S 32%"}, {"frequency_cm-1": 93, "symmetry": "Au", "relative_intensity": 0, "raman_active": false, "kinetic_energy": "Mn 33%, C 24%, N 18%"}, {"frequency_cm-1": 99, "symmetry": "Ag", "relative_intensity": null, "raman_active": true, "kinetic_energy": "As 40%, S 39%"}, {"frequency_cm-1": 106, "symmetry": "Au", "relative_intensity": 0, "raman_active": false, "kinetic_energy": "C 39%, N 18%, Mn 15%"}, {"frequency_cm-1": 110, "symmetry": "Au", "relative_intensity": 0, "raman_active": false, "kinetic_energy": "Mn 40%, C 33%"}, {"frequency_cm-1": 114, "symmetry": "Au", "relative_intensity": 0, "raman_active": false, "kinetic_energy": "Mn 38%, S 23%, N 21%"}, {"frequency_cm-1": 114, "symmetry": "Ag", "relative_intensity": null, "raman_active": true, "kinetic_energy": "S 51%, C 18%, H 16%"}, {"frequency_cm-1": 115, "symmetry": "Au", "relative_intensity": 1, "raman_active": false, "kinetic_energy": "Mn 38%, N 23%, As 15%"}, {"frequency_cm-1": 128, "symmetry": "Ag", "relative_intensity": null, "raman_active": true, "kinetic_energy": "S 41%, N 32%"}, {"frequency_cm-1": 130, "symmetry": "Ag", "relative_intensity": null, "raman_active": true, "kinetic_energy": "S 24%, N 21%, C 20%"}, {"frequency_cm-1": 132, "symmetry": "Au", "relative_intensity": 0, "raman_active": false, "kinetic_energy": "Mn 45%, S 30%"}, {"frequency_cm-1": 144, "symmetry": "Au", "relative_intensity": 5, "raman_active": false, "kinetic_energy": "Mn 31%, N 30%, S 20%"}, {"frequency_cm-1": 155, "symmetry": "Ag", "relative_intensity": null, "raman_active": true, "kinetic_energy": "S 70%"}, {"frequency_cm-1": 160, "symmetry": "Au", "relative_intensity": 2, "raman_active": false, "kinetic_energy": "Mn 50%, S 33%"}, {"frequency_cm-1": 171, "symmetry": "Ag", "relative_intensity": null, "raman_active": true, "kinetic_energy": "N 29%, S 27%, C 26%"}, {"frequency_cm-1": 173, "symmetry": "Ag", "relative_intensity": null, "raman_active": true, "kinetic_energy": "S 61%, N 19%"}, {"frequency_cm-1": 175, "symmetry": "Au", "relative_intensity": 0, "raman_active": false, "kinetic_energy": "S 40%, Mn 21%, N 16%"}, {"frequency_cm-1": 178, "symmetry": "Ag", "relative_intensity": null, "raman_active": true, "kinetic_energy": "N 34%, S 30%, H 21%"}, {"frequency_cm-1": 188, "symmetry": "Au", "relative_intensity": 4, "raman_active": false, "kinetic_energy": "S 68%, Mn 18%"}, {"frequency_cm-1": 189, "symmetry": "Ag", "relative_intensity": null, "raman_active": true, "kinetic_energy": "N 58%, S 26%", "motion": "shifts N₂H₄ groups"}, {"frequency_cm-1": 196, "symmetry": "Au", "relative_intensity": 4, "raman_active": false, "kinetic_energy": "S 36%, N 22%, Mn 15%"}, {"frequency_cm-1": 201, "symmetry": "Ag", "relative_intensity": null, "raman_active": true, "kinetic_energy": "N 37%, S 27%, C 18%"}, {"frequency_cm-1": 211, "symmetry": "Au", "relative_intensity": 3, "raman_active": false, "kinetic_energy": "S 62%, Mn 17%"}, {"frequency_cm-1": 214, "symmetry": "Ag", "relative_intensity": null, "raman_active": true, "kinetic_energy": "N 37%, S 37%"}, {"frequency_cm-1": 222, "symmetry": "Ag", "relative_intensity": null, "raman_active": true, "kinetic_energy": "N 35%, C 33%, S 15%"}, {"frequency_cm-1": 227, "symmetry": "Au", "relative_intensity": 5, "raman_active": false, "kinetic_energy": "N 38%, S 26%, Mn 20%"}, {"frequency_cm-1": 236, "symmetry": "Au", "relative_intensity": 2, "raman_active": false, "kinetic_energy": "Mn 49%, C 17%"}, {"frequency_cm-1": 240, "symmetry": "Au", "relative_intensity": 4, "raman_active": false, "kinetic_energy": "S 41%, Mn 21%, N 19%"}, {"frequency_cm-1": 248, "symmetry": "Au", "relative_intensity": 1, "raman_active": false, "kinetic_energy": "C 39%, H 25%, N 16%", "motion": "bends C₆H₁₈N₄ groups"}, {"frequency_cm-1": 250, "symmetry": "Ag", "relative_intensity": null, "raman_active": true, "kinetic_energy": "S 53%, N 26%"}, {"frequency_cm-1": 256, "symmetry": "Ag", "relative_intensity": null, "raman_active": true, "kinetic_energy": "S 47%, N 33%, H 15%"}, {"frequency_cm-1": 261, "symmetry": "Au", "relative_intensity": 4, "raman_active": false, "kinetic_energy": "N 43%, S 26%, Mn 17%"}, {"frequency_cm-1": 267, "symmetry": "Au", "relative_intensity": 9, "raman_active": false, "kinetic_energy": "S 49%, Mn 15%"}, {"frequency_cm-1": 272, "symmetry": "Ag", "relative_intensity": null, "raman_active": true, "kinetic_energy": "N 39%, H 31%, S 16%"}, {"frequency_cm-1": 280, "symmetry": "Ag", "relative_intensity": null, "raman_active": true, "kinetic_energy": "N 44%, S 27%, H 21%"}, {"frequency_cm-1": 295, "symmetry": "Au", "relative_intensity": 3, "raman_active": false, "kinetic_energy": "N 31%, H 28%, C 19%", "motion": "bends C₆H₁₈N₄ groups"}, {"frequency_cm-1": 308, "symmetry": "Au", "relative_intensity": 3, "raman_active": false, "kinetic_energy": "N 47%, Mn 19%, H 17%", "motion": "stretches Mn–N"}, {"frequency_cm-1": 311, "symmetry": "Ag", "relative_intensity": null, "raman_active": true, "kinetic_energy": "N 67%, H 24%", "motion": "turns N₂H₄ groups"}, {"frequency_cm-1": 319, "symmetry": "Ag", "relative_intensity": null, "raman_active": true, "kinetic_energy": "N 55%, H 15%", "motion": "bends C₆H₁₈N₄ groups"}, {"frequency_cm-1": 331, "symmetry": "Ag", "relative_intensity": null, "raman_active": true, "kinetic_energy": "S 61%, As 28%", "motion": "stretches As–S"}, {"frequency_cm-1": 334, "symmetry": "Au", "relative_intensity": 8, "raman_active": false, "kinetic_energy": "S 52%, As 24%", "motion": "stretches As–S"}, {"frequency_cm-1": 336, "symmetry": "Ag", "relative_intensity": null, "raman_active": true, "kinetic_energy": "S 62%, As 27%", "motion": "stretches As–S"}, {"frequency_cm-1": 337, "symmetry": "Au", "relative_intensity": 9, "raman_active": false, "kinetic_energy": "S 35%, N 26%", "motion": "stretches As–S and Mn–N"}, {"frequency_cm-1": 351, "symmetry": "Au", "relative_intensity": 9, "raman_active": false, "kinetic_energy": "S 30%, N 28%"}, {"frequency_cm-1": 352, "symmetry": "Ag", "relative_intensity": null, "raman_active": true, "kinetic_energy": "N 41%, H 37%", "motion": "bends C₆H₁₈N₄ groups"}, {"frequency_cm-1": 360, "symmetry": "Au", "relative_intensity": 1, "raman_active": false, "kinetic_energy": "N 39%, H 20%, C 16%", "motion": "bends C₆H₁₈N₄ groups"}, {"frequency_cm-1": 375, "symmetry": "Au", "relative_intensity": 2, "raman_active": false, "kinetic_energy": "S 59%, As 18%", "motion": "stretches As–S"}, {"frequency_cm-1": 381, "symmetry": "Ag", "relative_intensity": null, "raman_active": true, "kinetic_energy": "S 78%, As 21%", "motion": "stretches As–S"}, {"frequency_cm-1": 387, "symmetry": "Au", "relative_intensity": 0, "raman_active": false, "kinetic_energy": "N 36%, H 23%, S 21%", "motion": "bends C₆H₁₈N₄ groups"}, {"frequency_cm-1": 440, "symmetry": "Au", "relative_intensity": 0, "raman_active": false, "kinetic_energy": "N 51%, C 22%, H 20%", "motion": "bends C₆H₁₈N₄ groups"}, {"frequency_cm-1": 481, "symmetry": "Ag", "relative_intensity": null, "raman_active": true, "kinetic_energy": "H 43%, N 33%, C 24%", "motion": "bends C₆H₁₈N₄ groups"}, {"frequency_cm-1": 500, "symmetry": "Au", "relative_intensity": 12, "raman_active": false, "kinetic_energy": "H 82%", "motion": "turns N₂H₄ groups"}, {"frequency_cm-1": 504, "symmetry": "Ag", "relative_intensity": null, "raman_active": true, "kinetic_energy": "H 86%", "motion": "turns N₂H₄ groups"}, {"frequency_cm-1": 524, "symmetry": "Au", "relative_intensity": 4, "raman_active": false, "kinetic_energy": "H 51%, C 38%", "motion": "bends C₆H₁₈N₄ groups"}, {"frequency_cm-1": 597, "symmetry": "Ag", "relative_intensity": null, "raman_active": true, "kinetic_energy": "H 56%, N 35%", "motion": "bends C₆H₁₈N₄ groups"}, {"frequency_cm-1": 635, "symmetry": "Ag", "relative_intensity": null, "raman_active": true, "kinetic_energy": "H 50%, N 27%, C 23%", "motion": "bends C₆H₁₈N₄ groups"}, {"frequency_cm-1": 637, "symmetry": "Au", "relative_intensity": 4, "raman_active": false, "kinetic_energy": "H 74%, N 16%", "motion": "bends C₆H₁₈N₄ groups"}, {"frequency_cm-1": 653, "symmetry": "Ag", "relative_intensity": null, "raman_active": true, "kinetic_energy": "H 88%", "motion": "bends N₂H₄ groups"}, {"frequency_cm-1": 658, "symmetry": "Au", "relative_intensity": 8, "raman_active": false, "kinetic_energy": "H 87%", "motion": "bends N₂H₄ groups"}, {"frequency_cm-1": 772, "symmetry": "Au", "relative_intensity": 0, "raman_active": false, "kinetic_energy": "H 82%, C 18%", "motion": "bends C₆H₁₈N₄ groups"}, {"frequency_cm-1": 827, "symmetry": "Ag", "relative_intensity": null, "raman_active": true, "kinetic_energy": "H 47%, C 33%, N 20%", "motion": "bends C₆H₁₈N₄ groups"}, {"frequency_cm-1": 841, "symmetry": "Au", "relative_intensity": 4, "raman_active": false, "kinetic_energy": "H 52%, C 27%, N 21%", "motion": "bends C₆H₁₈N₄ groups"}, {"frequency_cm-1": 900, "symmetry": "Ag", "relative_intensity": null, "raman_active": true, "kinetic_energy": "C 40%, H 39%, N 21%"}, {"frequency_cm-1": 901, "symmetry": "Au", "relative_intensity": 1, "raman_active": false, "kinetic_energy": "C 39%, H 38%, N 23%"}, {"frequency_cm-1": 937, "symmetry": "Au", "relative_intensity": 7, "raman_active": false, "kinetic_energy": "N 67%, H 33%", "motion": "stretches N–N"}, {"frequency_cm-1": 939, "symmetry": "Ag", "relative_intensity": null, "raman_active": true, "kinetic_energy": "N 67%, H 33%", "motion": "stretches N–N"}, {"frequency_cm-1": 958, "symmetry": "Ag", "relative_intensity": null, "raman_active": true, "kinetic_energy": "H 66%, C 20%", "motion": "bends C₆H₁₈N₄ groups"}, {"frequency_cm-1": 966, "symmetry": "Au", "relative_intensity": 22, "raman_active": false, "kinetic_energy": "H 74%", "motion": "bends C₆H₁₈N₄ groups"}, {"frequency_cm-1": 992, "symmetry": "Ag", "relative_intensity": null, "raman_active": true, "kinetic_energy": "H 47%, C 47%", "motion": "bends C₆H₁₈N₄ groups"}, {"frequency_cm-1": 1008, "symmetry": "Au", "relative_intensity": 1, "raman_active": false, "kinetic_energy": "C 50%, H 36%"}, {"frequency_cm-1": 1011, "symmetry": "Ag", "relative_intensity": null, "raman_active": true, "kinetic_energy": "H 55%, C 39%", "motion": "bends C₆H₁₈N₄ groups"}, {"frequency_cm-1": 1060, "symmetry": "Au", "relative_intensity": 4, "raman_active": false, "kinetic_energy": "H 76%, C 17%", "motion": "bends C₆H₁₈N₄ groups"}, {"frequency_cm-1": 1063, "symmetry": "Ag", "relative_intensity": null, "raman_active": true, "kinetic_energy": "C 64%, H 22%"}, {"frequency_cm-1": 1076, "symmetry": "Au", "relative_intensity": 3, "raman_active": false, "kinetic_energy": "C 42%, H 35%, N 23%"}, {"frequency_cm-1": 1089, "symmetry": "Ag", "relative_intensity": null, "raman_active": true, "kinetic_energy": "C 43%, H 41%, N 16%"}, {"frequency_cm-1": 1098, "symmetry": "Au", "relative_intensity": 26, "raman_active": false, "kinetic_energy": "H 78%, N 18%", "motion": "bends N₂H₄ groups"}, {"frequency_cm-1": 1098, "symmetry": "Ag", "relative_intensity": null, "raman_active": true, "kinetic_energy": "H 73%, N 26%", "motion": "bends N₂H₄ groups"}, {"frequency_cm-1": 1099, "symmetry": "Ag", "relative_intensity": null, "raman_active": true, "kinetic_energy": "H 83%", "motion": "bends C₆H₁₈N₄ groups"}, {"frequency_cm-1": 1103, "symmetry": "Au", "relative_intensity": 5, "raman_active": false, "kinetic_energy": "N 45%, C 34%, H 21%", "motion": "stretches C–N antisymmetrically"}, {"frequency_cm-1": 1109, "symmetry": "Ag", "relative_intensity": null, "raman_active": true, "kinetic_energy": "H 72%, N 21%", "motion": "bends N₂H₄ groups"}, {"frequency_cm-1": 1110, "symmetry": "Au", "relative_intensity": 7, "raman_active": false, "kinetic_energy": "H 64%, N 31%", "motion": "bends N₂H₄ groups"}, {"frequency_cm-1": 1120, "symmetry": "Ag", "relative_intensity": null, "raman_active": true, "kinetic_energy": "N 39%, C 36%, H 25%", "motion": "stretches C–N antisymmetrically"}, {"frequency_cm-1": 1136, "symmetry": "Au", "relative_intensity": 4, "raman_active": false, "kinetic_energy": "H 85%", "motion": "bends C₆H₁₈N₄ groups"}, {"frequency_cm-1": 1163, "symmetry": "Ag", "relative_intensity": null, "raman_active": true, "kinetic_energy": "H 71%, C 17%", "motion": "bends C₆H₁₈N₄ groups"}, {"frequency_cm-1": 1174, "symmetry": "Au", "relative_intensity": 6, "raman_active": false, "kinetic_energy": "H 88%", "motion": "bends C₆H₁₈N₄ groups"}, {"frequency_cm-1": 1255, "symmetry": "Ag", "relative_intensity": null, "raman_active": true, "kinetic_energy": "H 61%, C 28%", "motion": "bends C₆H₁₈N₄ groups"}, {"frequency_cm-1": 1287, "symmetry": "Au", "relative_intensity": 0, "raman_active": false, "kinetic_energy": "H 82%, N 18%", "motion": "bends N₂H₄ groups"}, {"frequency_cm-1": 1288, "symmetry": "Ag", "relative_intensity": null, "raman_active": true, "kinetic_energy": "H 82%, N 17%", "motion": "bends N₂H₄ groups"}, {"frequency_cm-1": 1297, "symmetry": "Au", "relative_intensity": 0, "raman_active": false, "kinetic_energy": "H 82%", "motion": "bends C₆H₁₈N₄ groups"}, {"frequency_cm-1": 1304, "symmetry": "Ag", "relative_intensity": null, "raman_active": true, "kinetic_energy": "H 88%", "motion": "bends C₆H₁₈N₄ groups"}, {"frequency_cm-1": 1314, "symmetry": "Au", "relative_intensity": 0, "raman_active": false, "kinetic_energy": "H 76%", "motion": "bends C₆H₁₈N₄ groups"}, {"frequency_cm-1": 1335, "symmetry": "Ag", "relative_intensity": null, "raman_active": true, "kinetic_energy": "H 78%, C 18%", "motion": "bends C₆H₁₈N₄ groups"}, {"frequency_cm-1": 1337, "symmetry": "Au", "relative_intensity": 0, "raman_active": false, "kinetic_energy": "H 80%, C 15%", "motion": "bends C₆H₁₈N₄ groups"}, {"frequency_cm-1": 1355, "symmetry": "Au", "relative_intensity": 0, "raman_active": false, "kinetic_energy": "H 74%, C 17%", "motion": "bends C₆H₁₈N₄ groups"}, {"frequency_cm-1": 1357, "symmetry": "Ag", "relative_intensity": null, "raman_active": true, "kinetic_energy": "H 83%", "motion": "bends C₆H₁₈N₄ groups"}, {"frequency_cm-1": 1368, "symmetry": "Au", "relative_intensity": 1, "raman_active": false, "kinetic_energy": "H 82%, N 18%", "motion": "bends N₂H₄ groups"}, {"frequency_cm-1": 1369, "symmetry": "Ag", "relative_intensity": null, "raman_active": true, "kinetic_energy": "H 81%, N 17%", "motion": "bends N₂H₄ groups"}, {"frequency_cm-1": 1379, "symmetry": "Au", "relative_intensity": 0, "raman_active": false, "kinetic_energy": "H 76%, C 23%", "motion": "bends C₆H₁₈N₄ groups"}, {"frequency_cm-1": 1382, "symmetry": "Ag", "relative_intensity": null, "raman_active": true, "kinetic_energy": "H 77%, C 21%", "motion": "bends C₆H₁₈N₄ groups"}, {"frequency_cm-1": 1407, "symmetry": "Ag", "relative_intensity": null, "raman_active": true, "kinetic_energy": "H 75%, C 23%", "motion": "bends C₆H₁₈N₄ groups"}, {"frequency_cm-1": 1411, "symmetry": "Au", "relative_intensity": 0, "raman_active": false, "kinetic_energy": "H 70%, C 24%", "motion": "bends C₆H₁₈N₄ groups"}, {"frequency_cm-1": 1412, "symmetry": "Ag", "relative_intensity": null, "raman_active": true, "kinetic_energy": "H 69%, C 26%", "motion": "bends C₆H₁₈N₄ groups"}, {"frequency_cm-1": 1465, "symmetry": "Au", "relative_intensity": 1, "raman_active": false, "kinetic_energy": "H 94%", "motion": "bends C₆H₁₈N₄ groups"}, {"frequency_cm-1": 1465, "symmetry": "Ag", "relative_intensity": null, "raman_active": true, "kinetic_energy": "H 94%", "motion": "bends C₆H₁₈N₄ groups"}, {"frequency_cm-1": 1466, "symmetry": "Ag", "relative_intensity": null, "raman_active": true, "kinetic_energy": "H 93%", "motion": "bends C₆H₁₈N₄ groups"}, {"frequency_cm-1": 1475, "symmetry": "Au", "relative_intensity": 0, "raman_active": false, "kinetic_energy": "H 92%", "motion": "bends C₆H₁₈N₄ groups"}, {"frequency_cm-1": 1476, "symmetry": "Ag", "relative_intensity": null, "raman_active": true, "kinetic_energy": "H 92%", "motion": "bends C₆H₁₈N₄ groups"}, {"frequency_cm-1": 1484, "symmetry": "Au", "relative_intensity": 0, "raman_active": false, "kinetic_energy": "H 92%", "motion": "bends C₆H₁₈N₄ groups"}, {"frequency_cm-1": 1500, "symmetry": "Ag", "relative_intensity": null, "raman_active": true, "kinetic_energy": "H 86%", "motion": "bends C₆H₁₈N₄ groups"}, {"frequency_cm-1": 1509, "symmetry": "Au", "relative_intensity": 0, "raman_active": false, "kinetic_energy": "H 86%", "motion": "bends C₆H₁₈N₄ groups"}, {"frequency_cm-1": 1610, "symmetry": "Ag", "relative_intensity": null, "raman_active": true, "kinetic_energy": "H 94%", "motion": "bends N₂H₄ groups"}, {"frequency_cm-1": 1611, "symmetry": "Au", "relative_intensity": 2, "raman_active": false, "kinetic_energy": "H 93%", "motion": "bends N₂H₄ groups"}, {"frequency_cm-1": 1617, "symmetry": "Au", "relative_intensity": 1, "raman_active": false, "kinetic_energy": "H 93%", "motion": "bends C₆H₁₈N₄ groups"}, {"frequency_cm-1": 1630, "symmetry": "Ag", "relative_intensity": null, "raman_active": true, "kinetic_energy": "H 94%", "motion": "bends C₆H₁₈N₄ groups"}, {"frequency_cm-1": 1635, "symmetry": "Au", "relative_intensity": 4, "raman_active": false, "kinetic_energy": "H 95%", "motion": "bends N₂H₄ groups"}, {"frequency_cm-1": 1642, "symmetry": "Ag", "relative_intensity": null, "raman_active": true, "kinetic_energy": "H 95%", "motion": "bends N₂H₄ groups"}, {"frequency_cm-1": 2975, "symmetry": "Ag", "relative_intensity": null, "raman_active": true, "kinetic_energy": "H 95%", "motion": "stretches C–H symmetrically"}, {"frequency_cm-1": 2975, "symmetry": "Au", "relative_intensity": 8, "raman_active": false, "kinetic_energy": "H 95%", "motion": "stretches C–H symmetrically"}, {"frequency_cm-1": 2988, "symmetry": "Ag", "relative_intensity": null, "raman_active": true, "kinetic_energy": "H 95%", "motion": "stretches C–H symmetrically"}, {"frequency_cm-1": 2988, "symmetry": "Au", "relative_intensity": 2, "raman_active": false, "kinetic_energy": "H 95%", "motion": "stretches C–H symmetrically"}, {"frequency_cm-1": 2999, "symmetry": "Ag", "relative_intensity": null, "raman_active": true, "kinetic_energy": "H 95%", "motion": "stretches C–H symmetrically"}, {"frequency_cm-1": 3011, "symmetry": "Au", "relative_intensity": 3, "raman_active": false, "kinetic_energy": "H 95%", "motion": "stretches C–H symmetrically"}, {"frequency_cm-1": 3028, "symmetry": "Ag", "relative_intensity": null, "raman_active": true, "kinetic_energy": "H 91%", "motion": "stretches C–H antisymmetrically"}, {"frequency_cm-1": 3028, "symmetry": "Au", "relative_intensity": 2, "raman_active": false, "kinetic_energy": "H 91%", "motion": "stretches C–H antisymmetrically"}, {"frequency_cm-1": 3041, "symmetry": "Ag", "relative_intensity": null, "raman_active": true, "kinetic_energy": "H 91%", "motion": "stretches C–H antisymmetrically"}, {"frequency_cm-1": 3050, "symmetry": "Au", "relative_intensity": 6, "raman_active": false, "kinetic_energy": "H 91%", "motion": "stretches C–H antisymmetrically"}, {"frequency_cm-1": 3051, "symmetry": "Ag", "relative_intensity": null, "raman_active": true, "kinetic_energy": "H 91%", "motion": "stretches C–H antisymmetrically"}, {"frequency_cm-1": 3065, "symmetry": "Au", "relative_intensity": 2, "raman_active": false, "kinetic_energy": "H 90%", "motion": "stretches C–H antisymmetrically"}, {"frequency_cm-1": 3277, "symmetry": "Au", "relative_intensity": 36, "raman_active": false, "kinetic_energy": "H 96%", "motion": "stretches N–H symmetrically"}, {"frequency_cm-1": 3287, "symmetry": "Ag", "relative_intensity": null, "raman_active": true, "kinetic_energy": "H 96%", "motion": "stretches N–H symmetrically"}, {"frequency_cm-1": 3317, "symmetry": "Au", "relative_intensity": 8, "raman_active": false, "kinetic_energy": "H 96%", "motion": "stretches N–H symmetrically"}, {"frequency_cm-1": 3318, "symmetry": "Ag", "relative_intensity": null, "raman_active": true, "kinetic_energy": "H 96%", "motion": "stretches N–H symmetrically"}, {"frequency_cm-1": 3329, "symmetry": "Ag", "relative_intensity": null, "raman_active": true, "kinetic_energy": "H 92%", "motion": "stretches N–H antisymmetrically"}, {"frequency_cm-1": 3340, "symmetry": "Au", "relative_intensity": 100, "raman_active": false, "kinetic_energy": "H 92%", "motion": "stretches N–H antisymmetrically"}, {"frequency_cm-1": 3345, "symmetry": "Au", "relative_intensity": 17, "raman_active": false, "kinetic_energy": "H 93%", "motion": "stretches N–H"}, {"frequency_cm-1": 3347, "symmetry": "Ag", "relative_intensity": null, "raman_active": true, "kinetic_energy": "H 94%", "motion": "stretches N–H"}, {"frequency_cm-1": 3348, "symmetry": "Au", "relative_intensity": 8, "raman_active": false, "kinetic_energy": "H 95%", "motion": "stretches N–H symmetrically"}, {"frequency_cm-1": 3348, "symmetry": "Ag", "relative_intensity": null, "raman_active": true, "kinetic_energy": "H 95%", "motion": "stretches N–H symmetrically"}, {"frequency_cm-1": 3419, "symmetry": "Au", "relative_intensity": 31, "raman_active": false, "kinetic_energy": "H 91%", "motion": "stretches N–H antisymmetrically"}, {"frequency_cm-1": 3419, "symmetry": "Ag", "relative_intensity": null, "raman_active": true, "kinetic_energy": "H 91%", "motion": "stretches N–H antisymmetrically"}, {"frequency_cm-1": 3456, "symmetry": "Ag", "relative_intensity": null, "raman_active": true, "kinetic_energy": "H 92%", "motion": "stretches N–H antisymmetrically"}, {"frequency_cm-1": 3457, "symmetry": "Au", "relative_intensity": 7, "raman_active": false, "kinetic_energy": "H 92%", "motion": "stretches N–H antisymmetrically"}]}, "ground_state": {"method": "r²SCAN+rVV10", "program": "dft", "energy_above_hull_meV_per_atom": 116, "magnetic_order": "ferrimagnetic", "kind_of_order_is_decided_in_this_method": false}, "notes_on_the_results": {"notes": ["The Born charges, as means over directions and each element's atoms, are 2.17 for Mn, 0.37 for C, 1.32 for As, −0.86 for N, 0.19 for H and −1.55 for S. A line's dipole needn't follow from the mean Born charges, since their principal values run from 1.17 to 3.44 for Mn, from 0.08 to 0.72 for C, from 0.31 to 2.26 for As, from −1.42 to −0.24 for N, from −0.34 to 1.07 for H and from −2.38 to −0.77 for S.", "The remaining notes are on the crystal's structure and ground state.", "The magnetic order is undecided, since the lowest states are too close to rank with confidence.", "The gap depends on the order: in r²SCAN+rVV10 and on the same k-points, another state, with opposed spins and no net moment, has a gap that is 0.11 eV wider."]}, "run_times": {"this_property": ["r²SCAN+rVV10 finite-difference Γ-point phonons with their ground state (51 atoms, 36 k-points, spin-polarised): 2.3 h on 16 vCPUs (Intel Xeon).", "r²SCAN+rVV10 single point with Berry-phase polarisation, 154 runs (51 atoms, 48 k-points, spin-polarised): 24 s to 2.5 min each on 16 vCPUs, summing to 2.3 h.", "HSE06 single point (51 atoms, 12 k-points, spin-polarised): 96 s on 16 vCPUs (Intel Xeon).", "HSE06 DFPT permittivity and Born charges with their ground state (51 atoms, 12 k-points, further k-points of its own for the field's response, spin-polarised): 14 min on 32 vCPUs (Intel Xeon).", "Together these used 82 vCPU-hours."]}}